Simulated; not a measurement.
{"formula": "As2S3", "space_group": "P-1", "property": "point defect", "of": {"defect": "P on S's site", "site": ["S", "2i", 0.311, 0.7761, 0.6228]}, "method": {"name": "HSE06 supercell at one k-point, with the atoms held where r²SCAN+rVV10 left them after a search in PBEsol, and corrected for its size", "program": "VASP 6.6.1, with our DFT code for the band gap and the permittivities, and pydefect 0.10.1 for the correction", "known_error": "Only two deep acceptors' levels were checked, which were 0.06 and 0.13 eV deeper than measured."}, "notes": ["Only the nearest neighbours are listed, so longer bonds may be left out.", "The remaining notes are on the crystal's structure and ground state.", "A real form can lie above another if it is made at high pressure or temperature. DFT can also misrank two forms, as r²SCAN puts rutile above anatase, and hcp Co above bcc.", "The gap in r²SCAN+rVV10 is typically 20 to 30% too narrow, by our tests."], "caution": "Some of these results are doubtful; see the notes after them.", "structure": {"cell": {"a": 5.759, "b": 8.807, "c": 10.266, "alpha": 77.9, "beta": 76.19, "gamma": 89.85}, "sites": [["As", "2i", 0.0648, 0.1369, 0.3318], ["As", "2i", 0.1881, 0.8271, 0.1626], ["As", "2i", 0.3766, 0.6764, 0.8339], ["As", "2i", 0.3911, 0.3616, 0.6723], ["S", "2i", 0.0543, 0.2759, 0.6262], ["S", "2i", 0.0985, 0.0804, 0.1213], ["S", "2i", 0.2475, 0.4236, 0.881], ["S", "2i", 0.2427, 0.3802, 0.2523], ["S", "2i", 0.311, 0.7761, 0.6228], ["S", "2i", 0.4986, 0.1182, 0.7556]], "relaxed_in": "r²SCAN+rVV10", "starting_structure": "a measured one from the Crystallography Open Database"}, "values": {"host_band_gap_eV": 2.64, "stable_charges": [1, 0, -1], "transition_levels": [{"charges": "+1/0", "above_valence_band_eV": 1.06, "below_conduction_band_eV": 1.58}, {"charges": "0/-1", "above_valence_band_eV": 1.23, "below_conduction_band_eV": 1.4}]}, "ground_state": {"method": "r²SCAN+rVV10", "program": "our DFT code", "energy_above_hull_meV_per_atom": 6, "magnetic_order": "none"}, "notes_on_the_results": {"notes": ["Charges from +1 to −1 were calculated, in a supercell of 60 atoms whose images lie 10.5 Å apart. There, at one mean-value k-point, away from Γ, VASP relaxed ten defect structures with PBEsol, and then, with r²SCAN+rVV10, the best at each charge that the defect held. A relaxation stops, often at its first step in the second functional, once it is predicted to gain under 4 meV more in the first or 8 meV in the second, and that gain is counted. One that runs out of steps may have up to 50 meV left. The size correction (after Kumagai and Oba) uses a static permittivity of 5.6 to 9.5 by axis. Of three sites it is on the one that is lowest at a charge of −1, by 0.02 and 0.04 eV in PBEsol. Its other charges were started only there, and on another site its levels may differ. Of the six sites that S has, only three were calculated.", "VASP then ran HSE06 on three of the defect's structures and on the perfect cell, with the atoms held. Those are the states that were stable in r²SCAN or might become so, and the hybrid hasn't tested any other charge. The valence-band top is the perfect cell's highest level, moved by r²SCAN's step from its k-point to the true top, and the gap of 2.6 eV is HSE06's by our DFT code.", "As the Fermi level rises through the gap, the defect's charge goes from +1 to 0, then −1. (+1/0) lies 1.06 eV above the valence-band top and 1.58 eV below the conduction-band bottom. (0/−1) lies 1.23 eV above the valence-band top and 1.40 eV below the conduction-band bottom.", "Counting from the valence-band top, the study from r²SCAN+rVV10's energies, in the same gap, has (+1/0) at 0.87 eV; (0/−1) at 1.18 eV.", "At a charge of −1, it has 2 As at 2.27 to 2.30 Å, where S had 2 As at 2.28 Å. At a charge of 0, with one unpaired electron and 70% of the atoms' spin on one P, it has 2 As at 2.36 Å, where S had 2 As at 2.28 Å. At a charge of +1, it has 1 S at 2.14 Å and 2 As at 2.36 to 2.42 Å, where S had 2 As at 2.28 Å, and lies 0.5 Å off the site, and one S atom has moved 1.0 Å towards the defect's site.", "At a charge of −1 at least one starting structure didn't settle, or rearranged the whole cell, and is left out.", "The charge 0 is stable by only 0.08 eV, which is within this method's error, so it may not be stable at all. HSE06 often makes so wide a gap too narrow, by a few tenths of an eV or, in the widest, by over 2 eV, so levels may lie further from one edge or both than is given, and one just inside the true gap may be missed.", "The remaining notes are on the crystal's structure and ground state.", "The crystal lies 6 meV per atom above another structure of this formula, a measured one (COD 9008211) in space group P2_1/c."]}, "run_times": {"this_property": ["Our DFT code, r²SCAN single point (20 atoms, 24 k-points): 14 s on 4 vCPUs (AMD EPYC).", "Our DFT code, r²SCAN single point (20 atoms, 84 k-points): 11 s on 16 vCPUs (AMD EPYC).", "Our DFT code, r²SCAN single point with band energies, 4 runs (20 atoms): from 8 s (24 k-points, bands at 30 k-points) to 17 s (24 k-points, bands at 85 k-points) on 16 vCPUs (AMD EPYC), summing to 44 s.", "Our DFT code, HSE06 single point with band energies (20 atoms, 24 k-points, bands at 3 k-points): 2.2 min on 32 vCPUs (AMD EPYC).", "Our DFT code, r²SCAN DFPT Γ-point phonons, permittivity and Born charges with their ground state (20 atoms, 36 k-points, further k-points of its own for the field's response): 1.7 min on 16 vCPUs (AMD EPYC).", "pydefect, finite-size charge corrections, 11 runs: 2 to 3 s each on 4 vCPUs, summing to 25 s.", "Its runs, timed or not, include those on the perfect crystal, and the semilocal search for the defect's structures."]}}